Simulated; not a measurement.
{"formula": "LaRu2Si2", "space_group": "I4/mmm", "property": "vacancy", "of": {"defect": "La vacancy", "charge": 0}, "method": {"name": "r²SCAN supercell, relaxed in a fixed cell", "program": "dft", "known_error": "In 25 pure metals the vacancy's energy was 0.3 eV from the measured one on average and up to 1.1 eV off; no alloy or metallic compound was checked, and of magnetic compounds only two oxides, whose O vacancies were 0.3 and 0.9 eV too high."}, "notes": ["It is in a supercell of 50 atoms that repeats every 9.5 Å.", "In the compound the chemical potential of La is at most its element's, and wherever it is lower, the vacancy costs less by as much."], "structure": {"cell": {"a": 4.228, "c": 10}, "sites": [["La", "2a", 0, 0, 0], ["Ru", "4d", 0, 0.5, 0.25], ["Si", "4e", 0, 0, 0.3583]], "relaxed_in": "r²SCAN", "starting_structure": "a calculated one from the Materials Project"}, "values": {"formation_energy_with_its_atom_put_in_its_element_eV": 5.0, "the_same_with_no_atom_moved_eV": 5.06, "element_as": "double hcp La (space group P6_3/mmc)", "change_of_net_moment_muB": 0.0}, "ground_state": {"method": "r²SCAN", "program": "dft", "energy_above_hull_meV_per_atom": 0, "magnetic_order": "none"}, "notes_on_the_results": {"notes": ["Relaxing moves the nearest atoms: 8 Ru by 0.03 Å inwards; 10 Si by 0.02 Å inwards.", "A learned potential (PET-OMat) gave DFT its first guess, and found no other low minimum by pushing the atoms around this vacancy."]}, "run_times": {"this_property": ["The learned potential PET-OMat, relaxations of a supercell with a vacancy (49 atoms, 1 defect position): 34 s on 16 vCPUs (AMD EPYC).", "r²SCAN relaxation in a fixed cell, 2 runs (3×3×3 k-mesh, 4 steps): 29 s (49 atoms) and 43 s (50 atoms) on 16 vCPUs (AMD EPYC).", "r²SCAN single point, 5 runs: from 20 s (49 atoms, 3×3×3 k-mesh) to 2.1 min (49 atoms, 175 k-points) on 16 vCPUs (AMD EPYC), summing to 4.7 min.", "r²SCAN single point (5 atoms, 270 k-points): 10 s on 4 vCPUs (AMD EPYC).", "Together these used 1.7 vCPU-hours.", "Its runs, timed or not, include those on the perfect crystal, but not any shared ones behind its element's energy."]}}